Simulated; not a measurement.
{"material": "amorphous Si₄₅N₃₀C₂₅ at 2.381 g/cm³", "family": "covalent amorphous films", "design": {"base": "Si", "second": "N", "second_percent": 30, "third": "C", "third_percent": 25, "fourth": null, "fourth_percent": 0, "packing": 84}, "nominal_atomic_percent": {"C": 25.0, "N": 30.0, "Si": 45.0}, "method": "One cell of this glass, which learned potentials quenched from the melt and DFT then relaxed. One cell's values scatter about the glass's. Springs hindered gas molecules from forming while it was hot, and where there is Si they also hinder any O from bonding to C or H. The density is an input. So fast a quench leaves far more dangling bonds than a real film has, and the composition may really crystallise or unmix. VASP then calculated the cells in r²SCAN+rVV10 at one k-point, without spin. A cell counts as relaxed if no force is over 0.15 eV/Å. A learned potential proposes how the ions follow a strain or a field, and directions in which it slides are pinned. That can leave one cell's modulus a fifth too high. The moduli are Voigt's averages, an upper bound. Neighbours are counted within 0.4 Å of the sum of their covalent radii but not across four-membered rings, and their means are over the atoms other than hydrogen. The mean bond length averages each kind of bond's median, and leaves out bonds to hydrogen. The formation energy is from the elements' crystals and molecules, whose runs had their own cutoff and k-meshes, with no correction. The electrons' responses are plain r²SCAN's. The spectrum is of independent electrons on a finer mesh, with the empty bands raised by HSE06's shift. The index is at 633 nm, from ε∞ in a finite field, with that spectrum's dispersion. A defect's absorption can pull a cell's index below √ε∞.", "check_against_measurements": {"summary": "Against measurements on deposited films, at their measured densities, this method's mean error, and its root-mean-square error in a change, were: Young's modulus 15% high and 31% (9 cases, and 4 with no value); index 31% high and 76% (10 cases, and 7 with no value); dielectric constant κ 4% low and 23% (13 cases, and 1 with no value). Over amorphous materials of all sorts, they were 1% high and 2% for 50 bond lengths, and 1% high and 13% for 53 coordination numbers. The index did no better than predicting no change. No formation energy or thermal conductivity was compared.", "properties": {"Young's modulus": {"bar": "missed, with an error in a change of 31%, against a bar of 22% and 143% for predicting no change", "least_change_taken_as_resolved": "37%"}, "dielectric constant κ": {"bar": "missed, with an error in a change of 23%, against a bar of 15% and 40% for predicting no change", "least_change_taken_as_resolved": "27%"}, "mean bond length": {"bar": "missed, with an error in a change of 2.7% among films, against a bar of 2% and 22% for predicting no change", "least_change_taken_as_resolved": "4%"}, "mean coordination number": {"bar": "missed, with an error in a change of 13% (15% among films), against a bar of 10% and 69% for predicting no change", "least_change_taken_as_resolved": "17%"}}, "failed": {"refractive index": "an error in a change of 76%, against a bar of 3.5% and 18% for predicting no change"}}, "atoms_in_the_cell": {"C": 25, "N": 30, "Si": 45}, "density_g_per_cm3": 2.381, "youngs_modulus_gpa": 202.317, "mean_coordination": 3.64, "mean_bond_length_angstrom": 1.846, "formation_energy_ev_per_atom": -0.304, "pressure_gpa": -11.573, "static_dielectric_constant": 8.744, "refractive_index": 2.347, "bulk_modulus_gpa": 94.459, "shear_modulus_gpa": 88.5, "electronic_dielectric_constant": 4.941, "hse06_gap_between_levels_at_gamma_ev": 1.689, "failures": [], "structure_from_the_learned_potential": {"cubic_cell_side_angstrom": 11.144, "positions_angstrom": {"C": [[5.6, 7.946, 6.072], [8.351, 2.388, 4.057], [3.046, 3.654, 5.102], [6.016, 10.676, 10.482], [9.504, 9.885, 0.256], [4.481, 10.36, 1.828], [8.373, 5.876, 5.511], [2.017, 2.353, 2.659], [4.213, 9.912, 4.853], [2.791, 0.981, 5.243], [7.753, 8.089, 9.405], [6.937, 5.17, 2.536], [5.274, 1.626, 3.862], [6.517, 8.212, 0.76], [2.622, 7.03, 5.14], [3.954, 5.201, 7.651], [9.657, 4.498, 2.639], [6.867, 3.713, 1.761], [5.03, 2.234, 7.298], [3.783, 10.353, 7.707], [4.445, 8.148, 9.27], [4.828, 7.374, 3.106], [9.563, 2.985, 7.044], [6.85, 5.158, 7.729], [6.543, 10.205, 7.496]], "N": [[0.307, 0.681, 10.785], [2.668, 1.092, 2.421], [9.268, 5.381, 8.756], [7.337, 0.346, 2.11], [0.018, 2.689, 4.616], [9.92, 9.919, 1.763], [3.057, 1.241, 10.499], [10.796, 5.653, 0.091], [2.231, 7.727, 7.943], [0.06, 7.074, 5.58], [7.343, 10.67, 4.776], [0.715, 2.646, 1.883], [1.212, 9.737, 6.418], [5.019, 1.686, 0.931], [11.093, 7.14, 2.728], [9.946, 0.232, 5.816], [8.882, 8.781, 6.526], [8.93, 7.295, 1.393], [1.311, 4.94, 3.357], [1.451, 10.001, 9.596], [5.411, 3.485, 9.934], [10.74, 3.134, 9.937], [5.655, 0.603, 9.651], [7.239, 5.592, 10.81], [9.96, 10.183, 8.51], [9.403, 1.782, 1.153], [9.348, 8.707, 4.179], [5.276, 5.356, 5.073], [0.632, 1.083, 8.097], [4.323, 4.311, 2.558]], "Si": [[8.906, 10.033, 5.253], [2.864, 10.543, 6.113], [5.129, 8.961, 7.65], [8.303, 4.807, 3.927], [2.772, 9.207, 8.78], [10.65, 2.397, 8.333], [9.888, 8.41, 2.62], [5.308, 3.948, 8.068], [0.079, 3.696, 3.151], [7.304, 6.538, 1.226], [11.051, 10.797, 7.144], [8.885, 0.131, 1.357], [5.984, 8.784, 10.176], [7.699, 6.167, 9.162], [2.788, 3.958, 3.273], [10.279, 6.022, 1.612], [4.734, 1.906, 10.328], [9.736, 2.037, 5.394], [10.284, 4.788, 9.989], [8.333, 9.374, 8.055], [10.787, 10.323, 10.071], [6.451, 4.139, 11.111], [8.63, 2.933, 2.251], [1.625, 0.595, 9.669], [1.438, 7.92, 6.352], [7.04, 0.986, 3.833], [10.985, 2.099, 0.454], [6.445, 6.191, 6.115], [3.468, 0.604, 1.027], [5.145, 8.633, 1.949], [6.061, 9.794, 5.606], [8.307, 8.506, 0.033], [3.601, 5.273, 5.825], [3.84, 0.272, 3.689], [5.95, 0.08, 1.116], [1.022, 6.547, 4.092], [5.289, 2.829, 2.376], [5.288, 5.616, 3.325], [9.497, 7.494, 5.489], [4.22, 2.228, 5.604], [1.712, 2.336, 4.751], [4.206, 8.02, 4.704], [3.59, 6.735, 8.376], [8.652, 4.616, 7.224], [5.348, 0.485, 7.937]]}}, "structure_relaxed_by_dft": {"cubic_cell_side_angstrom": 11.144, "positions_angstrom": {"C": [[5.591, 7.938, 6.084], [8.332, 2.424, 4.051], [3.054, 3.654, 5.057], [6.086, 10.65, 10.508], [9.514, 9.883, 0.269], [4.49, 10.39, 1.91], [8.36, 5.858, 5.519], [2.004, 2.356, 2.644], [4.234, 9.919, 4.866], [2.795, 0.98, 5.24], [7.733, 8.101, 9.405], [6.942, 5.156, 2.533], [5.259, 1.631, 3.857], [6.492, 8.204, 0.779], [2.612, 7.011, 5.14], [3.932, 5.185, 7.64], [9.656, 4.501, 2.646], [6.863, 3.717, 1.754], [5.057, 2.241, 7.256], [3.796, 10.376, 7.737], [4.429, 8.139, 9.274], [4.827, 7.38, 3.121], [9.55, 2.981, 7.045], [6.84, 5.16, 7.746], [6.562, 10.2, 7.498]], "N": [[0.309, 0.688, 10.767], [2.66, 1.081, 2.417], [9.261, 5.382, 8.759], [7.341, 0.379, 2.116], [0.017, 2.663, 4.618], [9.894, 9.923, 1.784], [3.08, 1.209, 10.494], [10.786, 5.624, 0.114], [2.233, 7.737, 7.933], [0.055, 7.077, 5.581], [7.343, 10.674, 4.783], [0.698, 2.613, 1.886], [1.233, 9.742, 6.414], [5.016, 1.69, 0.927], [11.098, 7.145, 2.735], [9.938, 0.228, 5.818], [8.868, 8.773, 6.525], [8.923, 7.296, 1.409], [1.293, 4.924, 3.356], [1.458, 9.996, 9.619], [5.395, 3.492, 9.922], [10.735, 3.133, 9.929], [5.797, 0.685, 9.635], [7.227, 5.608, 10.813], [9.97, 10.177, 8.507], [9.387, 1.799, 1.108], [9.327, 8.689, 4.183], [5.275, 5.347, 5.07], [0.655, 1.086, 8.094], [4.325, 4.329, 2.521]], "Si": [[8.904, 10.024, 5.258], [2.897, 10.554, 6.122], [5.126, 8.982, 7.666], [8.298, 4.77, 3.936], [2.782, 9.21, 8.795], [10.654, 2.394, 8.323], [9.872, 8.404, 2.624], [5.308, 3.944, 8.061], [0.065, 3.664, 3.151], [7.306, 6.537, 1.237], [11.063, 10.796, 7.139], [8.886, 0.149, 1.357], [5.954, 8.822, 10.187], [7.696, 6.188, 9.167], [2.79, 3.964, 3.232], [10.279, 6.018, 1.63], [4.761, 1.875, 10.298], [9.722, 2.042, 5.392], [10.292, 4.795, 9.986], [8.332, 9.377, 8.065], [10.803, 10.315, 10.078], [6.434, 4.148, 11.102], [8.616, 2.929, 2.232], [1.639, 0.593, 9.661], [1.439, 7.92, 6.353], [7.033, 1.0, 3.841], [10.983, 2.108, 0.43], [6.441, 6.178, 6.126], [3.486, 0.617, 1.028], [5.141, 8.652, 1.973], [6.066, 9.778, 5.609], [8.246, 8.56, 0.036], [3.596, 5.267, 5.814], [3.841, 0.249, 3.646], [5.964, 0.062, 1.098], [1.01, 6.527, 4.098], [5.284, 2.827, 2.37], [5.291, 5.618, 3.319], [9.478, 7.479, 5.494], [4.243, 2.228, 5.555], [1.713, 2.331, 4.767], [4.193, 8.019, 4.718], [3.589, 6.732, 8.367], [8.641, 4.614, 7.23], [5.397, 0.506, 7.963]]}}, "run_times": ["melt and quenches on learned NEPs in LAMMPS, and an anneal on PET-MAD-S 1.6, 6 runs (100 atoms): 2,411 to 4,282 s each on 4 vCPUs (AMD EPYC, Intel Xeon).", "r²SCAN+rVV10 relaxation in VASP, 6 runs (100 atoms): 378 to 945 s each on 16 vCPUs (AMD EPYC, Intel Xeon).", "r²SCAN response to a field in VASP, with no result: 102 s on 16 vCPUs (AMD EPYC).", "r²SCAN+rVV10 elastic constants in VASP, 6 runs (100 atoms): 896 to 2,249 s each on 16 vCPUs (AMD EPYC, Intel Xeon).", "HSE06 levels in VASP, 4 runs (100 atoms): 131 to 910 s each on 16 vCPUs (AMD EPYC).", "r²SCAN optical spectrum in VASP, 4 runs (100 atoms): 486 to 721 s each on 16 vCPUs (AMD EPYC).", "r²SCAN response to a field in VASP, 3 runs (100 atoms): 1,287 to 2,274 s each on 16 vCPUs (AMD EPYC, Intel Xeon).", "r²SCAN response to a field in VASP (again, by damped steps, as the Born charges had missed their sum rule), with no result: 12,144 s on 16 vCPUs (AMD EPYC).", "r²SCAN+rVV10 force constants in VASP, 3 runs (100 atoms): 585 to 718 s each on 16 vCPUs (AMD EPYC, Intel Xeon).", "r²SCAN response to a field in VASP (again, by damped steps, as the Born charges had missed their sum rule), 2 runs (100 atoms): 1,168 to 2,262 s each on 16 vCPUs (AMD EPYC, Intel Xeon)."]}